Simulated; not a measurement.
{"material": "amorphous B₇₄Si₁₇O₉ at 2.063 g/cm³", "nominal_atomic_percent": {"B": 74.0, "O": 9.0, "Si": 17.0}, "how_its_cells_were_made": "Learned potentials (NEPs) cooled 6 melts of about 100 atoms (starting temperature 2200 to 2700 K) at 21 to 340 K/ps, at the stated density. Of several coolings of each, the amorphous one of lowest energy was annealed by the learned potential PET-MAD. The amorphous ones were 3 from NEP89 and 3 from the NEP fitted to PBEsol. VASP, in r²SCAN+rVV10 without spin, then relaxed each glass's atoms at 0 K. Springs hindered gas molecules from forming while it was hot. The density is an input. So fast a quench leaves far more dangling bonds than a real film has, and the composition may really crystallise or unmix.", "cell": "Number 6 of 6. One cell's values scatter about the glass's.", "atoms_in_the_cell": {"B": 74, "O": 9, "Si": 17}, "structure": {"method": "A learned potential's quench, last relaxed in r²SCAN+rVV10 by our DFT code.", "cubic_cell_side_angstrom": 10.459, "positions_angstrom": {"B": [[0.87, 3.4, 6.73], [4.83, 0.31, 2.06], [7.86, 9.02, 4.19], [3.13, 2.24, 3.54], [0.85, 0.24, 9.67], [4.71, 9.58, 0.72], [8.95, 9.67, 7.91], [1.63, 7.84, 9.74], [6.61, 7.28, 6.41], [1.47, 0.14, 2.01], [8.16, 0.77, 8.52], [4.49, 8.75, 4.35], [4.13, 1.2, 4.66], [9.29, 6.05, 0.93], [8.96, 8.89, 9.52], [6.72, 0.13, 9.43], [8.21, 0.22, 10.39], [4.87, 10.36, 3.73], [4.98, 10.27, 9.56], [5.24, 7.91, 0.7], [7.08, 6.81, 8.09], [3.33, 10.1, 4.73], [3.92, 1.42, 9.12], [2.41, 3.86, 6.69], [2.15, 3.78, 9.68], [4.08, 7.39, 3.45], [2.32, 1.14, 4.77], [7.45, 4.3, 0.17], [2.81, 1.3, 1.99], [5.36, 8.54, 5.95], [9.72, 9.72, 0.32], [9.66, 0.12, 9.26], [1.61, 10.32, 3.9], [2.16, 7.62, 5.89], [3.65, 10.16, 8.45], [2.68, 2.17, 10.04], [4.93, 1.1, 6.39], [4.96, 3.76, 7.21], [0.18, 4.18, 8.13], [2.27, 6.95, 0.48], [0.74, 7.66, 4.48], [7.74, 8.4, 8.37], [10.21, 9.2, 6.87], [10.34, 9.78, 1.97], [3.53, 8.76, 5.85], [5.84, 0.89, 4.92], [3.56, 1.16, 7.48], [3.35, 10.05, 10.12], [4.23, 9.99, 6.83], [5.59, 1.53, 9.48], [7.7, 5.63, 1.22], [5.0, 7.04, 2.09], [6.73, 1.47, 8.16], [0.84, 10.35, 7.92], [3.17, 10.17, 1.38], [8.2, 5.22, 8.38], [6.93, 5.56, 6.72], [2.03, 9.5, 9.07], [2.05, 0.79, 0.42], [6.03, 10.21, 6.42], [6.03, 2.13, 0.49], [6.25, 6.59, 1.22], [0.39, 9.19, 3.75], [9.71, 6.88, 5.25], [6.15, 9.59, 4.7], [9.2, 9.6, 3.31], [5.11, 2.19, 7.83], [9.66, 8.82, 5.1], [7.17, 9.95, 7.73], [6.75, 8.0, 4.95], [0.37, 7.71, 6.19], [8.29, 7.73, 5.19], [3.3, 4.98, 9.75], [1.58, 1.51, 3.23]], "O": [[5.92, 4.62, 6.87], [4.5, 5.48, 9.41], [3.65, 4.16, 6.73], [9.51, 5.02, 8.07], [6.74, 1.86, 4.45], [5.68, 1.58, 1.76], [7.62, 4.33, 9.28], [0.8, 4.09, 9.33], [6.93, 3.13, 0.72]], "Si": [[1.41, 8.08, 7.77], [3.28, 4.24, 3.31], [1.68, 1.47, 6.73], [10.25, 3.73, 5.04], [3.28, 8.1, 1.72], [2.64, 6.31, 4.44], [0.13, 4.73, 1.67], [5.2, 5.56, 3.35], [8.81, 0.95, 1.93], [7.09, 2.31, 2.93], [2.39, 5.08, 1.24], [8.43, 5.18, 5.27], [5.7, 6.67, 9.6], [7.4, 4.77, 3.13], [10.37, 2.62, 2.83], [0.33, 5.75, 3.8], [10.23, 7.62, 0.05]]}}, "density": {"method": "It's an input.", "g_per_cm3": 2.06}, "pressure": {"method": "The static pressure at that density, in r²SCAN+rVV10 by our DFT code.", "known_error": "It was within 1.5 GPa of VASP's in 19 films. It depends on the quench, and isn't a prediction of a deposited film's stress.", "gpa": -6.1}, "thermal_conductivity": {"method": "Calculated by the harmonic theory of Allen and Feldman, in r²SCAN+rVV10 without spin, by our plane-wave PAW DFT code. That relaxed the cell's atoms again at its volume, to 0.003 eV/Å, and found its force constants by perturbation theory, at 500 eV and the k-point (¼, ¼, ¼). They were interpolated to 4×4×4 wavevectors. The long-ranged forces of the Born charges are left out in this cell, where the filled and empty levels at that k-point, which may be a defect's, lie within 0.5 eV, and the levels there are smeared by 0.05 eV. A mode's diffusivity sums its couplings to the others by the heat flux, and we gave that sum's delta function a Gaussian's standard deviation of 1.7 meV, which is four spacings of the lower half of the modes. The modes have Bose–Einstein statistics, and the structure is frozen at every temperature. Anharmonicity, the long free paths of sound waves, any electrons' heat and a film's interfaces are left out.", "known_error": "It failed its check, and can read far too low. For 17 films of silicon nitride, silicon and carbon at room temperature, it gave a median 0.7 of the measured value, and 0.4 to 1.0 for eight in ten. It told them apart no better than one constant does. Hydrogenated silicon came out at a third of the measured value, and a bulk diamond-like carbon at under a tenth. Three carbon films read 0.8 to 1.5 at room temperature, and 0.4 to 0.9 at 100 K.", "cautions": ["Some of these results are doubtful; see the notes after them."], "at_300_k_w_per_m_k": 0.902, "along_x_y_and_z_at_300_k_w_per_m_k": [1.02, 0.778, 0.912], "by_temperature_w_per_m_k": {"100 K": 0.388, "150 K": 0.584, "200 K": 0.727, "250 K": 0.829, "300 K": 0.902, "400 K": 0.994, "500 K": 1.05, "600 K": 1.08}, "notes_on_the_results": {"cautions": ["In this cell, halving or doubling the Gaussian changes the value at 100 K by 13%."]}}, "run_times": ["r²SCAN+rVV10 relaxation, perturbation theory and Allen–Feldman sums in our DFT code (100 atoms): 398 s on 16 vCPUs (AMD EPYC)."]}